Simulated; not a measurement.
{"formula": "AgInSiSe4", "space_group": "I-4", "property": "phonon spectrum", "method": {"name": "harmonic phonons by finite displacements in r²SCAN+rVV10", "program": "The DFT code for the forces and phonopy 4.13 for the interpolation, with our own scripts for the force constants and sums", "known_error": "In our tests of r²SCAN on insulators without moments, the highest optical frequency at Γ, without any longitudinal shift, was typically 1.3% from the measured one (91 crystals) and the entropy at 298 K 1.2% (62), with nine in ten within about 6 and 4%, but one soft polar mode was 30% too low."}, "notes": ["The force constants are from frozen waves at 4 distinct wavevectors, on a superlattice that is at least 12 Å across.", "The LO–TO splitting is from Born charges and ε∞ found by perturbation theory with r²SCAN.", "The optical frequencies at Γ are without the shift of the longitudinal modes.", "The sums over the modes are given whether or not the crystal survives to each temperature, and leave out anharmonicity and thermal expansion.", "An instability between the calculated wavevectors could be missed, as could a weak one to a uniform strain.", "The Debye temperature is that of a Debye spectrum with the same mean frequency, and can lie far from the usual one, which rests on the sound waves.", "The dispersion's lines are in the reciprocal axes of the conventional cell, and run from Γ up to the wave that doubles the primitive cell. A point with * is interpolated, which is least sure for the lowest branches, and can make a real mode imaginary. At ζ = 0 the longitudinal modes have their shift for that direction.", "Wavevectors q are in the reciprocal axes of the conventional cell.", "The remaining notes are on the crystal's structure and ground state.", "r²SCAN+rVV10 puts Cu's and Ag's filled d levels too high, so such a compound's gap is typically 0.6 to 1.1 eV too narrow, and can close."], "values": {"has_imaginary_modes": false, "highest_frequency_cm-1": 446, "optical_frequencies_at_gamma_cm-1": [42, 42, 59, 90, 90, 124, 135, 152, 152, 153, 171, 214, 214, 223, 224, 356, 425, 425], "highest_longitudinal_frequency_at_gamma_cm-1": 442, "frequencies_at_zone_boundary_cm-1": {"q = (1/2, 0, 1/2)": [31, 39, 42, 50, 60, 75, 79, 85, 129, 135, 138, 148, 155, 180, 207, 217, 221, 231, 362, 434, 439], "q = (0, 0, 1)": [33, 33, 46, 59, 59, 78, 83, 83, 115, 134, 145, 150, 150, 195, 197, 217, 217, 235, 376, 437, 437], "q = (1/2, 1/2, 0)": [35, 38, 43, 51, 57, 74, 76, 82, 136, 136, 140, 148, 152, 196, 196, 213, 221, 232, 368, 431, 446]}, "dispersion_cm-1": {"(ζ, 0, 0)": {"ζ = 0": [0, 0, 0, 42, 44, 59, 90, 93, 124, 135, 152, 153, 155, 171, 214, 223, 224, 225, 356, 425, 442], "ζ = 1/4*": [21, 25, 37, 42, 51, 59, 85, 90, 123, 136, 147, 153, 155, 174, 211, 220, 222, 229, 357, 428, 441], "ζ = 1/2*": [36, 39, 44, 52, 60, 65, 77, 87, 129, 135, 141, 148, 155, 182, 204, 219, 221, 231, 363, 434, 439], "ζ = 3/4*": [36, 40, 44, 60, 61, 70, 76, 86, 124, 137, 142, 146, 152, 191, 199, 217, 220, 233, 371, 436, 438], "ζ = 1": [33, 33, 46, 59, 59, 78, 83, 83, 115, 134, 145, 150, 150, 195, 197, 217, 217, 235, 376, 437, 437]}, "(ζ, ζ, 0)": {"ζ = 0": [0, 0, 0, 42, 44, 59, 90, 93, 124, 135, 152, 153, 155, 171, 214, 223, 224, 225, 356, 425, 442], "ζ = 1/8*": [18, 19, 27, 44, 46, 59, 89, 90, 124, 136, 150, 152, 156, 172, 213, 221, 222, 228, 357, 427, 441], "ζ = 1/4*": [29, 34, 43, 47, 57, 58, 81, 87, 124, 138, 147, 149, 156, 178, 208, 218, 221, 231, 360, 432, 439], "ζ = 3/8*": [35, 39, 45, 49, 57, 71, 76, 83, 129, 139, 143, 147, 154, 186, 203, 215, 221, 232, 365, 432, 443], "ζ = 1/2": [35, 38, 43, 51, 57, 74, 76, 82, 136, 136, 140, 148, 152, 196, 196, 213, 221, 232, 368, 431, 446]}, "(0, 0, ζ)": {"ζ = 0": [0, 0, 0, 42, 42, 60, 90, 90, 124, 140, 152, 152, 161, 171, 214, 214, 223, 229, 376, 425, 425], "ζ = 1/4*": [14, 14, 27, 43, 43, 59, 90, 90, 123, 140, 152, 152, 157, 174, 215, 215, 218, 232, 376, 427, 427], "ζ = 1/2*": [25, 25, 48, 48, 49, 57, 88, 88, 120, 140, 151, 151, 151, 180, 211, 216, 216, 234, 376, 431, 431], "ζ = 3/4*": [31, 31, 48, 56, 56, 70, 85, 85, 117, 137, 146, 150, 150, 188, 204, 217, 217, 235, 376, 435, 435], "ζ = 1": [33, 33, 46, 59, 59, 78, 83, 83, 115, 134, 145, 150, 150, 195, 197, 217, 217, 235, 376, 437, 437]}}, "density_of_states": {"bin_width_cm-1": 25, "percent_of_modes": [1, 15, 13, 9, 2, 17, 6, 5, 14, 5, 0, 0, 0, 0, 5, 0, 0, 10]}, "mean_frequency_cm-1": 165, "mean_frequency_by_element_cm-1": {"Ag": 77, "In": 123, "Si": 361, "Se": 148}, "debye_temperature_of_the_mean_frequency_K": 316, "widest_gap_cm-1": 121, "branch_groups": [{"branches": 8, "range_cm-1": [0, 93], "kinetic_energy_percent": {"Se": 49, "Ag": 27, "In": 21}}, {"branches": 5, "range_cm-1": [115, 161], "kinetic_energy_percent": {"Se": 73, "Ag": 16}}, {"branches": 5, "range_cm-1": [171, 235], "kinetic_energy_percent": {"Se": 79, "In": 20}}, {"branches": 1, "range_cm-1": [356, 376], "kinetic_energy_percent": {"Si": 81, "Se": 18}}, {"branches": 2, "range_cm-1": [425, 446], "kinetic_energy_percent": {"Si": 84, "Se": 15}}], "zero_point_energy_meV_per_atom": 30.6, "vibrational_free_energy_meV_per_atom": {"50 K": 29, "100 K": 23, "200 K": -1, "298 K": -36, "600 K": -186, "1000 K": -444}, "vibrational_entropy_J_per_K_mol_atoms": {"50 K": 7.2, "100 K": 16.3, "200 K": 29.6, "298 K": 38.6, "600 K": 55.3, "1000 K": 67.9}, "isochoric_heat_capacity_J_per_K_mol_atoms": {"50 K": 9.8, "100 K": 16.4, "200 K": 21.5, "298 K": 23.2, "600 K": 24.5, "1000 K": 24.8}, "isochoric_specific_heat_at_298_K_J_per_g_K": 0.286, "mean_on_site_force_constant_N_per_m": {"Ag": 52, "In": 140, "Si": 240, "Se": 134}, "rms_displacement_along_one_axis_at_298_K_Å": {"Ag": 0.171, "In": 0.124, "Si": 0.114, "Se": 0.129}, "rms_displacement_along_one_axis_at_0_K_Å": {"Ag": 0.054, "In": 0.043, "Si": 0.05, "Se": 0.047}, "rms_displacement_by_axis_at_298_K_Å": {"Ag": {"c": 0.162, "perpendicular to c": 0.175}, "In": {"c": 0.129, "perpendicular to c": 0.121}, "Si": {"c": 0.109, "perpendicular to c": 0.117}, "Se": {"c": 0.138, "perpendicular to c": 0.124}}}, "structure": {"cell": {"a": 6.045, "c": 10.284}, "sites": [["Ag", "2a", 0, 0, 0], ["In", "2b", 0, 0, 0.5], ["Si", "2c", 0, 0.5, 0.25], ["Se", "8g", 0.234, 0.2617, 0.3536]], "relaxed_in": "r²SCAN+rVV10", "starting_structure": "a calculated one from the Alexandria database"}, "ground_state": {"method": "r²SCAN+rVV10", "program": "dft", "energy_above_hull_meV_per_atom": 12, "magnetic_order": "none"}, "notes_on_the_results": {"notes": ["The zone's boundary is listed only where a wave doubles the cell. The softest mode there has 47% of its kinetic energy on Se, 28% on Ag and 21% on In."]}, "run_times": {"this_property": ["r²SCAN+rVV10 single point, 13 runs (7 atoms, 128 k-points): 14 to 23 s each on 4 vCPUs (AMD EPYC), summing to 4.7 min.", "r²SCAN+rVV10 single point, 38 runs (14 atoms, 64 k-points): 9 to 20 s each on 16 vCPUs (AMD EPYC), summing to 9.7 min.", "r²SCAN DFPT permittivity and Born charges with their ground state (7 atoms, 75 k-points, further k-points of its own for the field's response): 15 s on 16 vCPUs (AMD EPYC).", "phonopy, phonon spectrum and thermal properties from given force constants (7 atoms): 2 s on 4 vCPUs (AMD EPYC).", "phonopy, phonon density of states from given force constants (7 atoms): 2 s on 4 vCPUs (AMD EPYC).", "phonopy, phonon dispersion from given force constants (7 atoms): 2 s on 4 vCPUs (AMD EPYC).", "Together these used 3.0 vCPU-hours."]}}